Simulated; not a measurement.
{"material": "ZrMo₂ on 6H-SiC(000-1)", "family": "contacts to silicon carbide", "design": {"semiconductor": "6H-SiC", "face": "(000-1)", "contact": "ZrMo2"}, "name": "ZrMo₂ on 6H-SiC(000-1)", "semiconductor": "6H-SiC", "semiconductor_face": "(000-1)", "contact": "ZrMo2", "contact_structure": "relaxed from COD 1522745", "contact_space_group": "Fd-3m", "spin": "none, so any magnetic order is left out", "terminating_element": null, "segregated_element": null, "method": "Periodic cells of alternating semiconductor and contact, each with two interfaces and its own orientation of the contact, which takes the strain. The learned potential PET-MAD chose each cell's endings and arrangement. Our DFT code then relaxed all but the semiconductor's middle in r²SCAN (PAW, 480 eV). A barrier joins r²SCAN's Fermi level to the bulk's HSE06 band edges through the electrostatic potential in that middle, with spin–orbit coupling in the valence edge. It is the named face's, and the interface energy is the mean of that face's and the opposite one's. The interface energy is against the bulk semiconductor and the strained contact, whose strain energy is the learned potential's, at the chemical potentials given, which are in the middle of any range that is left free, and against the pure element for any added atoms. That with no reservoir has each cell at the potentials that favour it least, of those that the two crystals allow. A relaxation has settled once its forces are under 0.12 eV/Å and the next step promises under 0.03 eV, or once they are under 0.35 eV/Å and two steps have gained under 0.03 eV.", "check_against_measurements": {"summary": "This method failed its comparison with measurements on such contacts. Against 8 published barriers of cleanly laid or reacted contacts on bare 6H-SiC, it was 0.39 eV off (root mean square), and 0.18 eV too high on average. Seven more, on oxygen-covered 3C-SiC, were 0.71 eV too low. Over all 15, the difference between two contacts was 0.51 eV off, which is worse than the 0.41 eV of predicting none, and had the right sign in only 12 of 23 pairs that differ by 0.2 eV or more. Most compounds, and interface energies, are unchecked. The calculated gaps are 0.11 to 0.14 eV under the measured ones in Hara's thesis (Kyoto University). So these values are this method's, and aren't known to be a real contact's.", "properties": {}}, "notes": ["with one cell, the barrier is that of the arrangement found, and another search could give a different one", "on this polar face the barrier is rough, as the potential's slope in the semiconductor's middle is followed in a straight line to the face", "every interface is clean and at 0 K; the search lets the outer 3 to 4 Å of each crystal mix, which for a reactive metal can take up most or all of the contact, as that may be only 11 Å thick", "the search is short and can miss the lowest arrangement, and the barriers have no image lowering or band bending", "the k-mesh is shifted to leave out the zone's centre, so states at a band's very edge aren't sampled; a negative barrier means that the Fermi level lies in the band, and its size is rough", "VASP supplied the band edges' small steps from the k-mesh to the true extrema, and the spin–orbit shift", "the search could add or remove outer atoms, so the element that meets the contact needn't be the one that usually ends this face"], "electron_barrier_eV": 1.4, "hole_barrier_eV": 1.51, "hse06_band_gap_eV": 2.91, "interface_energy_J_per_m2": 0.52, "interface_energy_with_no_reservoir_J_per_m2": 0.81, "values_are": "means over the cells", "cells_without_a_result": 0, "barrier_standard_error_eV": 0.27, "barrier_standard_error_is": "from the 0.27 eV by which such a contact's cells usually scatter", "chemical_potentials_against_the_elements_eV": {"Si": -0.36, "C": -0.36, "Zr": -0.2, "Mo": -0.1}, "cells": [{"contact_face": "(111)", "contact_strains_percent": [-0.8, -0.8], "area_angstrom2": 24.6, "formula": "C24Mo12Si26Zr7", "electron_barrier_eV": 1.4, "hole_barrier_eV": 1.51, "interface_energy_J_per_m2": 0.52, "rough_electron_barrier_at_the_opposite_face_eV": 0.74, "k_mesh": [6, 6, 1], "largest_force_eV_per_angstrom": 0.081, "relaxation_settled": true, "thickest_mixed_layer_angstrom": 0.0, "contact_atoms": 19, "contact_atoms_over_3.6_angstrom_from_the_semiconductors": 12, "structure_from_the_learned_potential": {"lattice_angstrom": [[4.615, 2.664, 0.0], [-4.615, 2.664, 0.0], [1.525, -0.891, 35.35]], "species": ["Mo", "Mo", "Mo", "Zr", "Zr", "Mo", "Si", "Si", "Si", "C", "C", "C", "Si", "Si", "Si", "C", "C", "C", "Si", "Si", "Si", "C", "C", "C", "Si", "Si", "Si", "C", "C", "C", "Si", "Si", "Si", "C", "C", "C", "Si", "Si", "Si", "C", "C", "C", "Si", "Si", "Si", "C", "C", "C", "Si", "Si", "Si", "C", "C", "C", "Si", "Si", "Zr", "Mo", "Mo", "Mo", "Zr", "Mo", "Zr", "Mo", "Mo", "Mo", "Zr", "Mo", "Zr"], "cartesian_positions_angstrom": [[-3.823, 2.248, -14.758], [-1.555, 3.558, -14.762], [0.792, 2.201, -14.758], [-1.537, 0.892, -12.962], [-0.002, 3.556, -12.345], [-3.076, 3.556, -12.327], [3.039, 1.822, -10.372], [-0.02, 1.724, -10.372], [-3.021, 1.789, -10.372], [0.0, 3.555, -9.812], [1.538, 0.89, -9.764], [3.076, 3.555, -9.709], [-0.001, 3.555, -7.892], [-3.078, 3.556, -7.863], [3.076, 3.555, -7.834], [1.53, 2.666, -7.256], [-1.536, 2.674, -7.256], [0.004, 5.326, -7.257], [-1.535, 2.669, -5.348], [0.004, -0.003, -5.348], [1.536, 2.665, -5.348], [1.54, 0.888, -4.726], [-1.537, 0.888, -4.73], [0.001, 3.553, -4.723], [1.538, 0.888, -2.831], [-1.538, 0.888, -2.831], [0.0, 3.553, -2.831], [0.0, 1.776, -2.204], [1.538, 4.441, -2.204], [-1.538, 4.441, -2.204], [0.0, 1.776, -0.317], [1.538, 4.441, -0.317], [-1.538, 4.441, -0.317], [-1.538, 2.664, 0.307], [0.0, 0.0, 0.307], [1.538, 2.664, 0.307], [-1.538, 2.664, 2.2], [0.0, 0.0, 2.2], [1.538, 2.664, 2.2], [0.0, 1.776, 2.831], [1.538, 4.441, 2.831], [-1.538, 4.441, 2.831], [0.0, 1.774, 4.719], [1.538, 4.438, 4.719], [-1.539, 4.439, 4.719], [1.538, 0.884, 5.349], [-1.537, 0.886, 5.348], [-0.002, 3.551, 5.349], [0.028, 3.534, 7.238], [3.049, 3.533, 7.238], [1.538, 0.916, 7.239], [-1.538, 2.661, 7.842], [-4.615, 2.661, 7.844], [1.538, 2.661, 7.873], [-1.535, 2.666, 9.722], [-0.0, 0.0, 9.728], [1.54, 2.664, 10.194], [-3.058, 2.66, 11.765], [-0.77, 1.344, 11.768], [-0.774, 3.983, 11.769], [1.543, 2.664, 13.43], [-4.611, 2.663, 14.003], [-1.534, 2.664, 14.546], [0.771, 1.331, 16.195], [0.772, 3.995, 16.196], [3.08, 2.664, 16.196], [-1.538, 2.668, 17.863], [1.539, 2.666, 18.383], [-4.616, 2.667, 18.977]]}, "structure_relaxed_in_r2scan": {"lattice_angstrom": [[4.615, 2.664, 0.0], [-4.615, 2.664, 0.0], [1.538, -0.896, 35.335]], "species": ["Mo", "Mo", "Mo", "Zr", "Zr", "Mo", "Si", "Si", "Si", "C", "C", "C", "Si", "Si", "Si", "C", "C", "C", "Si", "Si", "Si", "C", "C", "C", "Si", "Si", "Si", "C", "C", "C", "Si", "Si", "Si", "C", "C", "C", "Si", "Si", "Si", "C", "C", "C", "Si", "Si", "Si", "C", "C", "C", "Si", "Si", "Si", "C", "C", "C", "Si", "Si", "Zr", "Mo", "Mo", "Mo", "Zr", "Mo", "Zr", "Mo", "Mo", "Mo", "Zr", "Mo", "Zr"], "cartesian_positions_angstrom": [[-3.835, 2.238, -14.779], [-1.557, 3.561, -14.781], [0.776, 2.213, -14.78], [-1.539, 0.895, -13.109], [-0.003, 3.556, -12.346], [-3.072, 3.554, -12.355], [3.032, 1.836, -10.392], [-0.029, 1.709, -10.395], [-3.002, 1.787, -10.395], [0.001, 3.554, -9.82], [1.538, 0.889, -9.757], [3.077, 3.554, -9.683], [-0.0, 3.553, -7.905], [-3.077, 3.554, -7.864], [3.077, 3.554, -7.83], [1.529, 2.665, -7.249], [-1.535, 2.674, -7.249], [0.005, 5.322, -7.249], [-1.536, 2.67, -5.35], [0.003, -0.004, -5.35], [1.532, 2.664, -5.35], [1.538, 0.888, -4.722], [-1.539, 0.888, -4.728], [0.0, 3.553, -4.718], [1.538, 0.888, -2.831], [-1.538, 0.888, -2.831], [0.0, 3.553, -2.831], [0.0, 1.776, -2.204], [1.538, 4.441, -2.204], [-1.538, 4.441, -2.204], [0.0, 1.776, -0.317], [1.538, 4.441, -0.317], [-1.538, 4.441, -0.317], [-1.538, 2.664, 0.307], [0.0, 0.0, 0.307], [1.538, 2.664, 0.307], [-1.538, 2.664, 2.2], [0.0, 0.0, 2.2], [1.538, 2.664, 2.2], [0.0, 1.776, 2.831], [1.538, 4.441, 2.831], [-1.538, 4.441, 2.831], [0.0, 1.777, 4.723], [1.539, 4.44, 4.723], [-1.539, 4.44, 4.723], [1.538, 0.886, 5.347], [-1.536, 0.888, 5.348], [-0.001, 3.554, 5.347], [0.025, 3.539, 7.242], [3.053, 3.539, 7.243], [1.538, 0.916, 7.242], [-1.538, 2.665, 7.845], [-4.614, 2.664, 7.843], [1.539, 2.664, 7.878], [-1.539, 2.665, 9.711], [0.006, -0.001, 9.71], [1.537, 2.664, 10.193], [-3.067, 2.662, 11.72], [-0.769, 1.339, 11.715], [-0.775, 3.993, 11.716], [1.541, 2.665, 13.367], [-4.61, 2.665, 13.922], [-1.533, 2.664, 14.465], [0.768, 1.333, 16.14], [0.769, 3.997, 16.141], [3.075, 2.664, 16.136], [-1.543, 2.665, 17.806], [1.531, 2.664, 18.332], [-4.616, 2.663, 18.915]]}}], "notes_on_the_results": {"notes": ["the search could add or remove atoms at the chemical potentials given, as if from a reservoir, and the interface energy includes what that gained; had the two crystals been their only source, with pure elements left over, the same cells would give 0.81 J/m², or less if those elements reacted in turn"]}, "run_times": ["structure search with the learned potential PET-MAD (69 atoms): 466 s on 16 vCPUs (AMD EPYC).", "r²SCAN relaxation in our DFT code (69 atoms): 80 s on 16 vCPUs (Intel Xeon).", "r²SCAN single point in our DFT code (69 atoms): 82 s on 16 vCPUs (AMD EPYC)."]}